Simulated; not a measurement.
{"formula": "HgS", "space_group": "F-43m", "property": "optical response and colour of a metal", "method": {"name": "r²SCAN+rVV10", "program": "dft", "known_error": "In our tests on 21 metals, its reflectance near 633 nm missed the measured one by 4 percentage points in the median, but by 19 to 28 in copper, TiN and AuAl₂, and in an earlier test by 38 in VN."}, "notes": ["The spectrum is that of independent particles, without local fields or spin–orbit coupling. The free electrons' damping isn't calculated, but taken as 0.1 eV. The transitions between bands are smeared by 0.1 eV, and their lifetimes, which would smooth peaks and dips, are left out.", "A reflectance is a flat surface's at normal incidence, and the colour is that of its mirror reflection in daylight. They and ε are means over polarisations. The film is free-standing and has that mean ε, and the sunlight is AM1.5G. The sphere is far smaller than the wavelength, and a value for a range is a mean over photon energy.", "The remaining notes are on the crystal's structure and ground state.", "A real form can lie above another if it is made at high pressure or temperature. DFT can also misrank two forms, as r²SCAN puts rutile above anatase, and hcp Co above bcc."], "caution": "Some of these results are doubtful; see the notes after them.", "values": {"unscreened_plasma_energy_of_free_electrons_eV": null, "lowest_plasmon_eV": null, "interband_onset_eV": null, "reflectance_percent": {"450 nm": 31, "550 nm": 27, "633 nm": 26, "650 nm": 26}, "permittivity_at_633_nm": {"ε1": 8.1, "ε2": 3.6}, "interband_ε2": {"0.5 eV": 4.0, "0.75 eV": 3.6, "1 eV": 3.4, "1.25 eV": 3.3, "1.5 eV": 3.3, "2 eV": 3.6, "3 eV": 7.1, "5 eV": 4.1}, "colour_CIELAB": {"L*": 59, "a*": 1, "b*": -5, "C*": 5}, "sunlight_absorbed_by_an_opaque_piece_percent": 73, "daylight_through_a_10_nm_film_percent": 60, "absorption_of_a_small_sphere_in_water_um2_per_um3": {"400 to 700 nm": 8.7, "700 to 1350 nm": 3.2}, "mean_interband_ε2_from_800_to_2500_nm": 3.4}, "structure": {"cell": {"a": 5.895}, "sites": [["Hg", "4a", 0, 0, 0], ["S", "4c", 0.25, 0.25, 0.25]], "relaxed_in": "r²SCAN+rVV10", "starting_structure": "a measured one from the Crystallography Open Database"}, "ground_state": {"method": "r²SCAN+rVV10", "program": "dft", "energy_above_hull_meV_per_atom": 42, "magnetic_order": "none"}, "notes_on_the_results": {"notes": ["In this method it is a semimetal, whose few free carriers depend on how the Fermi level is smeared. Their plasma energy comes out about 0.1 eV, which is too rough to count as a value, and the plasmon gets none either.", "Up to 8 eV, the mean ε₂ of the transitions between bands has local peaks of 7.4 at 2.9 eV, 8.8 at 5.8 eV and 9.1 at 7.3 eV. It is already over 1 at 0.3 eV, the lowest energy that is looked at, so no onset is given.", "The absorption of a small sphere of it in water has no strong, clear peak between 0.5 and 5 eV, but rises to 24 μm² per μm³ by 5 eV. The sphere's plasmon needs ε₁ near −3.5 and a small ε₂.", "The remaining notes are on the crystal's structure and ground state.", "The crystal lies 42 meV per atom above another structure of this formula, a measured one (COD 9012082) in space group P3_221.", "The ground state's bands, in r²SCAN+rVV10, touch or overlap only slightly, and that functional can close a real gap."]}, "run_times": {"this_property": ["r²SCAN+rVV10 single point with independent-particle optics (2 atoms, 11×11×11 k-mesh, 15 empty bands): 34 s on 4 vCPUs (AMD EPYC)."]}}